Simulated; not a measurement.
{"formula": "Pd2CrTe6", "space_group": "C2/m", "property": "band gap", "method": {"name": "HSE06, without phonons or spin–orbit coupling", "program": "dft", "known_error": "In our tests HSE06 left no gap in two magnets that are measured to have one of about 1 eV or more."}, "notes": ["The calculation keeps the crystal's symmetry, so it could miss a gap that needs orbitals or charges to order, or atoms to pair.", "The remaining notes are on the crystal's structure and ground state.", "r²SCAN+rVV10 can give a metal moments that are too large, or that the real one lacks, and can choose the wrong order."], "caution": "The crystal's structure or ground state is in some doubt; see the notes after the results.", "structure": {"cell": {"a": 12.149, "b": 3.981, "c": 12.393, "beta": 126.29}, "sites": [["Pd", "4i", 0.3336, 0, 0.6688], ["Cr", "2a", 0, 0, 0], ["Te", "4i", 0.0965, 0, 0.4241], ["Te", "4i", 0.2445, 0, 0.2435], ["Te", "4i", 0.4212, 0, 0.09]], "relaxed_in": "r²SCAN+rVV10", "starting_structure": "a calculated one from the Alexandria database"}, "values": {"band_gap_eV": 0.0}, "ground_state": {"method": "r²SCAN+rVV10", "program": "dft", "energy_above_hull_meV_per_atom": 48, "band_gap_eV": 0.0, "band_gap_with_spin_orbit_eV": 0.0, "magnetic_order": "ferromagnetic", "kind_of_order_is_decided_in_this_method": false}, "notes_on_the_results": {"notes": ["Neither spin has a gap at the Fermi level in HSE06.", "The remaining notes are on the crystal's structure and ground state.", "The magnetic order is undecided, since an opposed order that is relaxed from the starting structure is too close to parallel spins to rank.", "A state with opposed spins, in a cell of another shape, lies about as low, and the real crystal may be in it.", "Spin–orbit coupling takes the ground state's density of states at the Fermi level from 0.32 to 0.26 per eV per atom."]}, "run_times": {"this_property": ["HSE06 single point with band energies (9 atoms, 100 k-points, bands at 8 k-points, spin-polarised): 80 s on 16 vCPUs (AMD EPYC).", "HSE06 single point with band energies (9 atoms, 100 k-points, bands at 8 k-points, spin-polarised): 68 s on 32 vCPUs (AMD EPYC).", "PBEsol+U single point, 6 runs (9 atoms, 15 k-points, spin-polarised): 7 to 10 s each on 4 vCPUs (AMD EPYC), summing to 54 s.", "PBEsol+U search for the lowest filling of the orbitals (9 atoms, 15 k-points, spin-polarised, light settings): 71 s on 4 vCPUs (AMD EPYC).", "Together these used 66 vCPU-minutes."]}}